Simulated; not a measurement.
{"series": "Permittivity and gap: a (hkl) superlattice of anatase TiO₂ and ZrO₂, with 2 and 1 planes of cations in turn, stress-free", "what_changes": "the layers' plane", "about": "These values are gathered from the members' own records, and the series may have further members that aren't given here. A pair of members is compared in the methods that have both. The methods disagree on it if two put it in opposite orders, each by more than any stated margin, and it's otherwise too close to tell if one is within that margin. Signs are counted likewise. A percentage is null where the mean size is within the margin. Agreement between methods doesn't show that they're right.", "quantities": [{"quantity": "1000 over the static permittivity normal to the layers", "methods_and_checks": ["DFT in VASP at 0 K, in small ordered cells, from structures that the learned potential PET-MAD proposed. Each functional has its own relaxations. A ferroelectric cell's permittivity is that of one frozen domain. So a dopant or strain that makes it more polar can lower it here, and yet raise it at room temperature, by bringing the Curie point nearer. No such permittivity has a check against measurements. Of the checks against measurements that bear on such cells, r²SCAN+rVV10 passed 1 and missed 2, as the members' records say. None was of a superlattice."], "members": [{"member": "(001)", "r²SCAN+rVV10": 45.7, "PBEsol": 43.5, "LDA": 46.6}, {"member": "(100)", "r²SCAN+rVV10": 18.0, "PBEsol": 17.6, "LDA": 22.9}], "agreement": {"margin": 0.5, "all methods": {"on_each_member's_sign": {"agree": 2, "disagree": 0}, "on_each_pair's_order": {"agree": 1, "disagree": 0}}, "PBEsol against r²SCAN+rVV10": {"on_each_member's_sign": {"agree": 2, "disagree": 0}, "on_each_pair's_order": {"agree": 1, "disagree": 0}, "mean_difference": -1.3, "mean_absolute_difference_as_percent_of_the_mean_size": 4.1, "mean_absolute_difference_in_changes_between_members_as_percent_of_their_mean_size": 6.5}, "LDA against r²SCAN+rVV10": {"on_each_member's_sign": {"agree": 2, "disagree": 0}, "on_each_pair's_order": {"agree": 1, "disagree": 0}, "mean_difference": 2.9, "mean_absolute_difference_as_percent_of_the_mean_size": 9.1, "mean_absolute_difference_in_changes_between_members_as_percent_of_their_mean_size": 14.4}}}, {"quantity": "1000 over the mean static permittivity", "methods_and_checks": ["DFT in VASP at 0 K, in small ordered cells, from structures that the learned potential PET-MAD proposed. Each functional has its own relaxations. A ferroelectric cell's permittivity is that of one frozen domain. So a dopant or strain that makes it more polar can lower it here, and yet raise it at room temperature, by bringing the Curie point nearer. No such permittivity has a check against measurements. Of the checks against measurements that bear on such cells, r²SCAN+rVV10 passed 1 and missed 2, as the members' records say. None was of a superlattice."], "members": [{"member": "(001)", "r²SCAN+rVV10": 27.6, "PBEsol": 24.7, "LDA": 25.1}, {"member": "(100)", "r²SCAN+rVV10": 17.7, "PBEsol": 16.7, "LDA": 23.7}], "agreement": {"margin": 0.4, "all methods": {"on_each_member's_sign": {"agree": 2, "disagree": 0}, "on_each_pair's_order": {"agree": 1, "disagree": 0}}, "PBEsol against r²SCAN+rVV10": {"on_each_member's_sign": {"agree": 2, "disagree": 0}, "on_each_pair's_order": {"agree": 1, "disagree": 0}, "mean_difference": -1.95, "mean_absolute_difference_as_percent_of_the_mean_size": 8.6, "mean_absolute_difference_in_changes_between_members_as_percent_of_their_mean_size": 19.2}, "LDA against r²SCAN+rVV10": {"on_each_member's_sign": {"agree": 2, "disagree": 0}, "on_each_pair's_order": {"agree": 1, "disagree": 0}, "mean_difference": 1.75, "mean_absolute_difference_as_percent_of_the_mean_size": 18.8, "mean_absolute_difference_in_changes_between_members_as_percent_of_their_mean_size": 85.9}}}, {"quantity": "the permittivity between fields of ±1 MV/cm normal to the layers", "methods_and_checks": ["DFT in VASP at 0 K, in small ordered cells, from structures that the learned potential PET-MAD proposed. Each functional has its own relaxations. Of the checks against measurements that bear on such cells, r²SCAN+rVV10 passed none and missed 1, as the members' records say. None was of a superlattice."], "members": [{"member": "(001)", "r²SCAN+rVV10": 21.9, "PBEsol": 22.9, "LDA": 21.4}, {"member": "(100)", "r²SCAN+rVV10": 54.6, "PBEsol": 55.8, "LDA": 43.6}], "agreement": {"margin": 1.3, "all methods": {"on_each_member's_sign": {"agree": 2, "disagree": 0}, "on_each_pair's_order": {"agree": 1, "disagree": 0}}, "PBEsol against r²SCAN+rVV10": {"on_each_member's_sign": {"agree": 2, "disagree": 0}, "on_each_pair's_order": {"agree": 1, "disagree": 0}, "mean_difference": 1.1, "mean_absolute_difference_as_percent_of_the_mean_size": 2.9, "mean_absolute_difference_in_changes_between_members_as_percent_of_their_mean_size": 0.6}, "LDA against r²SCAN+rVV10": {"on_each_member's_sign": {"agree": 2, "disagree": 0}, "on_each_pair's_order": {"agree": 1, "disagree": 0}, "mean_difference": -5.75, "mean_absolute_difference_as_percent_of_the_mean_size": 15.0, "mean_absolute_difference_in_changes_between_members_as_percent_of_their_mean_size": 32.1}}}, {"quantity": "the gap, in eV", "methods_and_checks": ["DFT in VASP at 0 K, in small ordered cells, from structures that the learned potential PET-MAD proposed. Each functional has its own relaxations, but for the hybrids and any G₀W₀, which are on the r²SCAN+rVV10 structures. Of the checks against measurements that bear on such cells, HSE06 passed 1 and missed none, as the members' records say. None was of a superlattice."], "members": [{"member": "(001)", "r²SCAN+rVV10": 2.79, "PBEsol": 2.42, "LDA": 2.31, "HSE06": 3.96, "dielectric-dependent hybrid": 4.02}, {"member": "(100)", "r²SCAN+rVV10": 2.78, "PBEsol": 2.39, "LDA": 2.4, "HSE06": 3.93, "dielectric-dependent hybrid": 3.91}], "agreement": {"margin": 0.02, "all methods": {"on_each_member's_sign": {"agree": 2, "disagree": 0}, "on_each_pair's_order": {"agree": 0, "disagree": 1}}, "PBEsol against r²SCAN+rVV10": {"on_each_member's_sign": {"agree": 2, "disagree": 0}, "on_each_pair's_order": {"agree": 0, "disagree": 0, "too_close_to_tell": 1}, "mean_difference": -0.38, "mean_absolute_difference_as_percent_of_the_mean_size": 13.6, "mean_absolute_difference_in_changes_between_members_as_percent_of_their_mean_size": null}, "LDA against r²SCAN+rVV10": {"on_each_member's_sign": {"agree": 2, "disagree": 0}, "on_each_pair's_order": {"agree": 0, "disagree": 0, "too_close_to_tell": 1}, "mean_difference": -0.43, "mean_absolute_difference_as_percent_of_the_mean_size": 15.4, "mean_absolute_difference_in_changes_between_members_as_percent_of_their_mean_size": null}, "HSE06 against r²SCAN+rVV10": {"on_each_member's_sign": {"agree": 2, "disagree": 0}, "on_each_pair's_order": {"agree": 0, "disagree": 0, "too_close_to_tell": 1}, "mean_difference": 1.16, "mean_absolute_difference_as_percent_of_the_mean_size": 41.7, "mean_absolute_difference_in_changes_between_members_as_percent_of_their_mean_size": null}, "dielectric-dependent hybrid against r²SCAN+rVV10": {"on_each_member's_sign": {"agree": 2, "disagree": 0}, "on_each_pair's_order": {"agree": 0, "disagree": 0, "too_close_to_tell": 1}, "mean_difference": 1.18, "mean_absolute_difference_as_percent_of_the_mean_size": 42.4, "mean_absolute_difference_in_changes_between_members_as_percent_of_their_mean_size": null}}}]}